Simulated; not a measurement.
{"material": "Tl(0001) on MoB(112) (α-MoB structure)", "family": "metal films on borides", "design": {"metal": "Tl(0001)", "substrate": "MoB(112)"}, "interface": "Tl(0001) on MoB(112) (α-MoB structure)", "metal_structure": "hcp", "model": "A clean film on a clean face, at 0 K. It is strained to a common cell with at least six of its atoms to a layer, and never to a smaller one or a multiple of that, even where the two lattices match, so it usually meets the face at many different sites. The work of adhesion is the work to part them, or twice the metal's surface energy if that is less. The contact angle follows from it by the Young–Dupré equation.", "method": "r²SCAN+rVV10 with PAW at 450 eV, in the DFT code. The learned potential PET-MAD searched for the face's reconstruction and the film's placing, and DFT relaxed the lowest that it found, with the ceramic's lower half held and the film's outer layers rigid. There is no dipole correction. Each material's crystal and surface energy, and an insulator's band edges, were calculated once beforehand, and aren't among this design's timed runs.", "check_against_measurements": {"summary": "The work of adhesion was compared with published wetting, mostly read at second hand (Samsonov 1973, Passerone 2006 and 2007, and others). Nearly all is of liquid drops, whose works were divided by 0.78, the median ratio of the liquids' measured tensions to the calculated surface energies. On 18 pairs, changes were 1.21 J/m² off, against 1.36 for predicting none. All 18 were calculated to wet fully, though 13 were measured at over 90°, perhaps on oxidised faces. Each value is then twice the metal's surface energy, whatever the substrate. With one disputed pair, Cu on TiB₂, the method is no better than predicting no change. The height is unchecked. Those pairs are all on TiB₂, ZrB₂ and HfB₂, so the other borides are unchecked, as are films of Sb, Bi and compounds.", "properties": {"work of adhesion": {"bar": "missed, with an error in a change of 1.21 J/m² where at most 0.45 was allowed, and 55% of signs right where 80% were needed", "least_change_taken_as_resolved": "1.3 J/m²"}}}, "work_of_adhesion_J_per_m2": 0.94, "work_to_part_J_per_m2": 1.61, "work_to_part_before_sides_relax_J_per_m2": 1.76, "work_to_part_by_PET_MAD_J_per_m2": 1.34, "given_back_as_sides_relax_J_per_m2": {"film": 0.06, "ceramic": 0.09}, "contact_angle_degrees": 0, "metal_surface_energy_J_per_m2": 0.47, "ceramic_surface_energy_mean_of_both_faces_J_per_m2": 3.06, "first_layer_above_highest_ceramic_atom_angstrom": 2.28, "first_layer_to_nearest_ceramic_atom": {"Tl–B": {"least_angstrom": 2.49, "mean_angstrom": 2.78, "film_atoms": 11, "film_atoms_near_the_least": 7, "near_means_within_angstrom": 0.35}, "Tl–Mo": {"least_angstrom": 2.9, "mean_angstrom": 3.06, "film_atoms": 11, "film_atoms_near_the_least": 11, "near_means_within_angstrom": 0.35}}, "in_the_top_angstrom_of_a_cell_of_the_bare_face": "4 B and 4 Mo", "area_angstrom2": 115.5, "film_principal_strains": [0.0568, -0.0578], "angle_as_laid_between_film_shortest_in_plane_bond_and_face_shortest_repeat_degrees": 12.5, "k_mesh": [3, 2, 1], "crystals": ["MoB is indexed in I41/amd, with a = 3.111 Å, c = 16.931 Å, as DFT relaxed it. It started from the Crystallography Open Database's entry 9008953, which PET-MAD relaxed first."], "structure_relaxed_by_PET_MAD": {"cell_angstrom": [[0.0, 8.747, 0.0], [-13.201, 0.0, 0.0], [0.0, 0.0, 29.06]], "elements": ["B", "B", "B", "B", "B", "B", "Mo", "Mo", "Mo", "Mo", "Mo", "Mo", "Mo", "Mo", "Mo", "Mo", "Mo", "Mo", "B", "B", "B", "B", "B", "B", "B", "B", "B", "B", "B", "B", "Mo", "Mo", "Mo", "Mo", "Mo", "Mo", "Mo", "Mo", "Mo", "Mo", "Mo", "Mo", "B", "B", "B", "B", "B", "B", "B", "B", "B", "B", "B", "B", "Mo", "Mo", "Mo", "Mo", "Mo", "Mo", "Mo", "Mo", "Mo", "Mo", "Mo", "Mo", "B", "B", "B", "B", "B", "B", "B", "B", "B", "B", "B", "B", "Mo", "Mo", "Mo", "Mo", "Mo", "Mo", "Mo", "Mo", "Mo", "Mo", "Mo", "Mo", "B", "B", "B", "B", "B", "B", "Tl", "Tl", "Tl", "Tl", "Tl", "Tl", "Tl", "Tl", "Tl", "Tl", "Tl", "Tl", "Tl", "Tl", "Tl", "Tl", "Tl", "Tl", "Tl", "Tl", "Tl", "Tl", "Tl", "Tl", "Tl", "Tl", "Tl", "Tl", "Tl", "Tl", "Tl", "Tl", "Tl", "Tl", "Tl", "Tl", "Tl", "Tl", "Tl", "Tl", "Tl", "Tl", "Tl", "Tl"], "positions_angstrom": [[-5.514, 6.449, 5.5], [-1.114, 6.449, 5.5], [-9.914, 6.449, 5.5], [-8.788, 2.076, 5.5], [-4.388, 2.076, 5.5], [-13.188, 2.076, 5.5], [-6.59, 2.667, 5.799], [-2.19, 2.667, 5.799], [-10.99, 2.667, 5.799], [-7.711, 7.04, 5.798], [-3.31, 7.04, 5.798], [-12.111, 7.04, 5.798], [-5.507, 0.04, 6.126], [-1.107, 0.04, 6.126], [-9.907, 0.04, 6.126], [-8.794, 4.414, 6.125], [-4.393, 4.414, 6.125], [-13.194, 4.414, 6.125], [-6.572, 5.077, 5.868], [-2.172, 5.077, 5.868], [-10.972, 5.077, 5.868], [-7.728, 0.704, 5.869], [-3.328, 0.704, 5.869], [-12.128, 0.704, 5.869], [-7.706, 5.819, 7.602], [-3.306, 5.819, 7.602], [-12.106, 5.819, 7.602], [-6.595, 1.445, 7.602], [-2.195, 1.445, 7.602], [-10.996, 1.445, 7.602], [-8.774, 2.12, 7.812], [-4.374, 2.12, 7.812], [-13.174, 2.12, 7.812], [-5.528, 6.493, 7.812], [-1.127, 6.493, 7.812], [-9.928, 6.493, 7.812], [-7.7, 8.232, 8.207], [-3.3, 8.232, 8.207], [-12.1, 8.232, 8.207], [-6.6, 3.859, 8.207], [-2.2, 3.859, 8.207], [-11.0, 3.859, 8.207], [-8.8, 4.54, 8.384], [-4.4, 4.54, 8.384], [0.0, 4.54, 8.384], [-5.5, 0.167, 8.384], [-1.1, 0.167, 8.384], [-9.9, 0.167, 8.384], [-5.502, 5.261, 9.759], [-1.106, 5.255, 9.748], [-9.903, 5.255, 9.758], [-8.799, 0.883, 9.763], [-4.396, 0.886, 9.762], [0.005, 0.885, 9.759], [-6.592, 1.577, 9.935], [-2.19, 1.581, 9.943], [-10.991, 1.578, 9.945], [-7.708, 5.955, 9.936], [-3.309, 5.953, 9.939], [-12.107, 5.946, 9.928], [-5.513, 7.672, 10.313], [-1.111, 7.67, 10.316], [-9.917, 7.67, 10.32], [-8.784, 3.296, 10.318], [-4.386, 3.298, 10.309], [-13.186, 3.296, 10.306], [-6.602, 3.995, 10.525], [-2.204, 3.985, 10.526], [-10.999, 3.987, 10.538], [-7.699, 8.362, 10.538], [-3.298, 8.363, 10.54], [-12.099, 8.366, 10.538], [-7.724, 4.718, 12.034], [-3.317, 4.722, 12.081], [-12.122, 4.715, 12.036], [-6.588, 0.342, 12.039], [-2.177, 0.335, 12.023], [-10.981, 0.344, 12.096], [-8.796, 1.043, 12.024], [-4.389, 1.053, 12.024], [-13.192, 1.051, 12.018], [-5.504, 5.422, 12.02], [-1.113, 5.413, 11.997], [-9.905, 5.423, 12.015], [-7.714, 7.132, 12.398], [-3.315, 7.124, 12.389], [-12.119, 7.123, 12.379], [-6.582, 2.768, 12.38], [-2.181, 2.763, 12.388], [-10.989, 2.756, 12.395], [-8.784, 3.385, 12.597], [-4.383, 3.392, 12.572], [-13.178, 3.4, 12.584], [-5.524, 7.771, 12.591], [-1.116, 7.759, 12.608], [-9.927, 7.759, 12.604], [-3.926, 3.566, 15.061], [-2.647, 9.195, 14.754], [-1.459, 6.069, 14.937], [-7.411, 4.561, 14.807], [-6.347, 1.001, 14.808], [-5.075, 6.784, 15.016], [-11.253, 5.122, 14.774], [-9.632, 2.097, 15.026], [-8.863, 7.544, 15.112], [-13.473, 2.761, 15.054], [-12.216, 8.57, 14.926], [-3.17, 6.101, 17.966], [-1.966, 2.948, 18.055], [-0.829, 8.5, 17.842], [-6.752, 6.89, 17.983], [-5.609, 3.698, 17.982], [-4.376, 9.305, 17.911], [-10.401, 7.713, 17.969], [-9.188, 4.53, 17.837], [-7.986, 10.079, 17.904], [-12.752, 5.335, 17.837], [-11.59, 2.121, 17.973], [-3.888, 2.898, 20.802], [-2.688, 8.464, 20.802], [-1.488, 5.284, 20.802], [-7.488, 3.694, 20.802], [-6.288, 0.513, 20.802], [-5.088, 6.079, 20.802], [-11.088, 4.489, 20.802], [-9.888, 1.308, 20.802], [-8.688, 6.874, 20.802], [-13.488, 2.103, 20.802], [-12.288, 7.669, 20.802], [-3.488, 4.754, 23.56], [-2.288, 1.573, 23.56], [-1.088, 7.139, 23.56], [-7.088, 5.549, 23.56], [-5.888, 2.368, 23.56], [-4.688, 7.934, 23.56], [-10.688, 6.344, 23.56], [-9.488, 3.163, 23.56], [-8.288, 8.73, 23.56], [-13.088, 3.959, 23.56], [-11.888, 0.778, 23.56]]}, "structure_relaxed_by_DFT": {"cell_angstrom": [[0.0, 8.747, 0.0], [-13.201, 0.0, 0.0], [0.0, 0.0, 29.06]], "elements": ["B", "B", "B", "B", "B", "B", "Mo", "Mo", "Mo", "Mo", "Mo", "Mo", "Mo", "Mo", "Mo", "Mo", "Mo", "Mo", "B", "B", "B", "B", "B", "B", "B", "B", "B", "B", "B", "B", "Mo", "Mo", "Mo", "Mo", "Mo", "Mo", "Mo", "Mo", "Mo", "Mo", "Mo", "Mo", "B", "B", "B", "B", "B", "B", "B", "B", "B", "B", "B", "B", "Mo", "Mo", "Mo", "Mo", "Mo", "Mo", "Mo", "Mo", "Mo", "Mo", "Mo", "Mo", "B", "B", "B", "B", "B", "B", "B", "B", "B", "B", "B", "B", "Mo", "Mo", "Mo", "Mo", "Mo", "Mo", "Mo", "Mo", "Mo", "Mo", "Mo", "Mo", "B", "B", "B", "B", "B", "B", "Tl", "Tl", "Tl", "Tl", "Tl", "Tl", "Tl", "Tl", "Tl", "Tl", "Tl", "Tl", "Tl", "Tl", "Tl", "Tl", "Tl", "Tl", "Tl", "Tl", "Tl", "Tl", "Tl", "Tl", "Tl", "Tl", "Tl", "Tl", "Tl", "Tl", "Tl", "Tl", "Tl", "Tl", "Tl", "Tl", "Tl", "Tl", "Tl", "Tl", "Tl", "Tl", "Tl", "Tl"], "positions_angstrom": [[-5.514, 6.449, 5.5], [-1.114, 6.449, 5.5], [-9.914, 6.449, 5.5], [-8.788, 2.076, 5.5], [-4.388, 2.076, 5.5], [-13.188, 2.076, 5.5], [-6.59, 2.667, 5.799], [-2.19, 2.667, 5.799], [-10.99, 2.667, 5.799], [-7.711, 7.04, 5.798], [-3.31, 7.04, 5.798], [-12.111, 7.04, 5.798], [-5.507, 0.04, 6.126], [-1.107, 0.04, 6.126], [-9.907, 0.04, 6.126], [-8.794, 4.414, 6.125], [-4.393, 4.414, 6.125], [-13.194, 4.414, 6.125], [-6.572, 5.077, 5.868], [-2.172, 5.077, 5.868], [-10.972, 5.077, 5.868], [-7.728, 0.704, 5.869], [-3.328, 0.704, 5.869], [-12.128, 0.704, 5.869], [-7.706, 5.819, 7.602], [-3.306, 5.819, 7.602], [-12.106, 5.819, 7.602], [-6.595, 1.445, 7.602], [-2.195, 1.445, 7.602], [-10.996, 1.445, 7.602], [-8.774, 2.12, 7.812], [-4.374, 2.12, 7.812], [-13.174, 2.12, 7.812], [-5.528, 6.493, 7.812], [-1.127, 6.493, 7.812], [-9.928, 6.493, 7.812], [-7.7, 8.232, 8.207], [-3.3, 8.232, 8.207], [-12.1, 8.232, 8.207], [-6.6, 3.859, 8.207], [-2.2, 3.859, 8.207], [-11.0, 3.859, 8.207], [-8.8, 4.54, 8.384], [-4.4, 4.54, 8.384], [0.0, 4.54, 8.384], [-5.5, 0.167, 8.384], [-1.1, 0.167, 8.384], [-9.9, 0.167, 8.384], [-5.506, 5.261, 9.751], [-1.109, 5.259, 9.742], [-9.907, 5.259, 9.75], [-8.795, 0.888, 9.754], [-4.392, 0.888, 9.754], [0.01, 0.888, 9.757], [-6.59, 1.572, 9.91], [-2.191, 1.572, 9.917], [-10.991, 1.572, 9.912], [-7.712, 5.948, 9.911], [-3.311, 5.943, 9.91], [-12.112, 5.943, 9.904], [-5.519, 7.674, 10.314], [-1.112, 7.671, 10.308], [-9.92, 7.676, 10.311], [-8.778, 3.298, 10.313], [-4.384, 3.297, 10.309], [-13.186, 3.298, 10.306], [-6.608, 3.993, 10.522], [-2.208, 3.986, 10.523], [-11.008, 3.99, 10.521], [-7.695, 8.363, 10.527], [-3.292, 8.358, 10.524], [-12.091, 8.361, 10.522], [-7.709, 4.692, 12.026], [-3.295, 4.692, 12.045], [-12.106, 4.686, 12.012], [-6.606, 0.31, 12.017], [-2.188, 0.308, 12.016], [-10.996, 0.321, 12.102], [-8.818, 1.027, 11.996], [-4.406, 1.028, 11.989], [-13.208, 1.022, 11.998], [-5.488, 5.391, 11.992], [-1.095, 5.398, 11.979], [-9.892, 5.401, 11.982], [-7.725, 7.114, 12.365], [-3.323, 7.114, 12.356], [-12.113, 7.117, 12.354], [-6.578, 2.747, 12.373], [-2.183, 2.743, 12.367], [-10.98, 2.737, 12.354], [-8.787, 3.368, 12.589], [-4.374, 3.38, 12.585], [-13.179, 3.392, 12.578], [-5.528, 7.752, 12.586], [-1.116, 7.738, 12.591], [-9.922, 7.744, 12.592], [-3.901, 3.37, 15.051], [-2.722, 9.114, 14.714], [-1.517, 5.955, 14.822], [-7.309, 4.405, 14.816], [-6.414, 0.893, 14.755], [-5.026, 6.604, 14.896], [-11.231, 5.014, 14.702], [-9.679, 1.927, 14.936], [-8.841, 7.326, 15.072], [-13.417, 2.575, 14.916], [-12.258, 8.386, 14.957], [-3.337, 5.46, 17.768], [-2.091, 2.258, 17.797], [-0.965, 7.829, 17.648], [-6.89, 6.216, 17.784], [-5.758, 2.991, 17.793], [-4.514, 8.655, 17.633], [-10.581, 6.981, 17.767], [-9.327, 3.893, 17.609], [-8.158, 9.417, 17.719], [-12.96, 4.673, 17.608], [-11.724, 1.492, 17.738], [-3.813, 3.226, 20.488], [-2.613, 8.793, 20.488], [-1.413, 5.612, 20.488], [-7.414, 4.022, 20.488], [-6.213, 0.841, 20.488], [-5.013, 6.407, 20.488], [-11.014, 4.817, 20.488], [-9.814, 1.636, 20.488], [-8.614, 7.202, 20.488], [-13.414, 2.431, 20.488], [-12.214, 7.997, 20.488], [-3.413, 5.082, 23.246], [-2.213, 1.901, 23.246], [-1.013, 7.467, 23.246], [-7.013, 5.877, 23.246], [-5.813, 2.696, 23.246], [-4.613, 8.262, 23.246], [-10.614, 6.672, 23.246], [-9.414, 3.492, 23.246], [-8.214, 9.058, 23.246], [-13.014, 4.287, 23.246], [-11.814, 1.106, 23.246]]}, "work_of_adhesion_is_capped": "The calculated work to part is larger than the metal's own work of cohesion, so the work of adhesion is the latter. The work to part is the interface's, and a margin of under about 0.1 J/m² doesn't settle which would break first.", "run_times": ["search of a film's placings with PET-MAD (140 atoms): 57 s on 16 vCPUs (Intel Xeon).", "r²SCAN+rVV10 relaxation of a slab, 5 runs (44 to 140 atoms): 63 to 781 s each on 16 vCPUs (AMD EPYC)."]}